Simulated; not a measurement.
{"formula": "SnGe2Te2Se", "space_group": "Cmc2_1", "property": "effective masses", "method": {"name": "r²SCAN+rVV10 without spin–orbit coupling or phonons, as the bare bands' conductivity masses, averaged over each edge's carriers at 300 K", "program": "The DFT code and BoltzTraP2 26.3.1"}, "notes": ["The layers lie in the ac plane.", "A carrier's mass is the harmonic mean over directions.", "The distance to the next band is the least at one k-point, among the states within 0.1 eV of the edge.", "Spin–orbit coupling on its heavy atoms can change the masses markedly.", "Coordinates of k are in the reciprocal axes of the conventional cell."], "caution": "Some of these results are doubtful; see the notes after them.", "structure": {"cell": {"a": 11.629, "b": 11.333, "c": 6.115}, "sites": [["Sn", "4a", 0, 0.1656, 0], ["Ge", "8b", 0.1623, 0.3202, 0.4842], ["Te", "8b", 0.1735, 0.3507, 0.9551], ["Se", "4a", 0, 0.1726, 0.466]], "relaxed_in": "r²SCAN+rVV10", "starting_structure": "a calculated one from the Alexandria database"}, "values": {"electron_mass_mₑ": 0.5, "electron_masses_by_direction_mₑ": {"along b": 0.34, "along a": 0.39, "along c": 2.2}, "electron_mass_within_layers_mₑ": 0.66, "electron_density_of_states_mass_mₑ": 0.99, "effective_density_of_conduction_states_at_300_K_per_cm3": 2.5e+19, "conduction_bottom_at": "near k = (0.93, 0, 0.01)", "distance_to_the_next_conduction_band_eV": 0.0, "hole_mass_mₑ": 0.56, "hole_masses_by_direction_mₑ": {"along a": 0.55, "along c": 0.56, "along b": 0.57}, "hole_mass_within_layers_mₑ": 0.56, "hole_density_of_states_mass_mₑ": 1.5, "effective_density_of_valence_states_at_300_K_per_cm3": 4.4e+19, "valence_top_at": "near k = (0.58, 0, 0)", "distance_to_the_next_valence_band_eV": 0.15}, "ground_state": {"method": "r²SCAN+rVV10", "program": "dft", "energy_above_hull_meV_per_atom": 147, "magnetic_order": "none"}, "notes_on_the_results": {"notes": ["The gap of these bands, 0.45 eV, is well under HSE06's with spin–orbit coupling, 0.79, so their edges may be other states than the real ones, or have other shapes.", "The remaining notes are on the crystal's structure and ground state.", "In r²SCAN+rVV10, a gap as narrow as this crystal's is often half the real one, or less."], "on_the_method": {"known_error": "These bands' gap is far from HSE06's, which our tests don't cover, and a light band's mass can then be off by a factor of two or more."}}, "run_times": {"this_property": ["r²SCAN+rVV10 single point with band energies, 6 runs (12 atoms, 54 k-points): from 14 s (bands at 33 k-points) to 61 s (bands at 320 k-points) on 16 vCPUs (AMD EPYC), summing to 3.4 min.", "r²SCAN+rVV10 single point with band energies (12 atoms, 54 k-points, bands at 2 k-points): 23 s on 4 vCPUs (AMD EPYC).", "BoltzTraP2, band interpolation and Boltzmann transport (12 atoms, 5 bands, 689 irreducible k-points): 13 s on 4 vCPUs (AMD EPYC).", "Together these used 56 vCPU-minutes."]}}